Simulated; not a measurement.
{"formula": "HfS2", "space_group": "P6_3/mmc", "property": "spin–orbit splittings at the band edges", "method": {"name": "r²SCAN with spin–orbit coupling", "program": "dft", "known_error": "In our tests on 11 semiconductors with no atom heavier than tellurium, r²SCAN's split-off energies were typically 5% under the measured ones (in Carrier and Wei, arXiv:cond-mat/0403409), while its gaps are usually too narrow, and its spin splittings have had only one test against measurement (Sakano et al., arXiv:1205.3005)."}, "notes": ["The bands, and so the gap, were made self-consistent with spin–orbit coupling, with no atom moved.", "The crystal has an inversion, which with time reversal keeps every level twofold, so no band's spins are split.", "The remaining notes are on the crystal's structure and ground state.", "The gap in r²SCAN+rVV10 is typically 20 to 30% too narrow, by our tests."], "caution": "The crystal's structure or ground state is in some doubt; see the notes after the results.", "structure": {"cell": {"a": 3.63, "c": 12.9}, "sites": [["Hf", "2a", 0, 0, 0], ["S", "4f", "1/3", "2/3", 0.1114]], "relaxed_in": "r²SCAN+rVV10", "starting_structure": "a calculated one from the Alexandria database"}, "values": {"r²SCAN_gap_without_the_coupling_eV": 1.37, "r²SCAN_gap_with_the_coupling_eV": 1.35, "valence_top_at": "Γ", "conduction_bottom_at": "M", "valence_spin_splitting_meV": 0, "valence_spin_splitting_coefficient_α_eV_Å": 0, "conduction_spin_splitting_meV": 0, "conduction_spin_splitting_coefficient_α_eV_Å": 0}, "measured": ["Measured on HfS2 (CdI2-type layered hexagonal, P-3m1): band gap 2.01 eV (single crystal, 300 K, optical absorption).", "Measured on HfS2 (P-3m1): band gap 1.9 eV."], "ground_state": {"method": "r²SCAN+rVV10", "program": "dft", "energy_above_hull_meV_per_atom": 26, "magnetic_order": "none"}, "notes_on_the_results": {"notes": ["Without the coupling, neither edge is a threefold level that lies clear of the other bands, so no split-off energy is given.", "The remaining notes are on the crystal's structure and ground state.", "The crystal lies 26 meV per atom above another structure of this formula, in space group P-3m1."]}, "run_times": {"this_property": ["r²SCAN single point, 2 runs (6 atoms): 3 s (98 k-points) and 3 s (300 k-points) on 4 vCPUs (AMD EPYC).", "r²SCAN single point with band energies, 2 runs (6 atoms, 98 k-points): 4 s (bands at 35 k-points) and 5 s (bands at 58 k-points) on 4 vCPUs (AMD EPYC).", "r²SCAN+SOC single point with band energies (6 atoms, 98 k-points, with a search for the band edges over many further k-points): 9 s on 16 vCPUs (AMD EPYC).", "Together these used 3.4 vCPU-minutes."]}}